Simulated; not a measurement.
{"formula": "HfTi2Mn", "space_group": "Immm", "property": "surface energy and work function", "of": {"face": "(0 1 1)", "termination": "half a plane of Hf, with Ti at 1.19 Å beneath it as cut"}, "method": {"name": "r²SCAN on a slab", "program": "dft", "known_error": "In our r²SCAN tests, work functions were 0.2 eV too low on average and up to 0.7 (37 faces of 16 crystals), and five elements' mean surface energies within 21% of measurement; compounds' are untested."}, "notes": ["The slab has no spin, so any moment that Mn would take up at the face is left out.", "The surface stress is rough: in our test on one face of a metal, it went from 0.8 to 1.9 N/m with the mesh and the thickness.", "The cut leaves half of one plane on each side, and a face that ends in a whole plane can have very different values.", "The cut breaks 25.0 Hf–Ti (3.01 to 3.09 Å), 12.5 Hf–Mn (2.77 Å) and 12.5 Ti–Ti (2.86 Å) bonds per nm², for the two new faces together.", "The slab is bare and stoichiometric. A learned potential (PET-OMat) chose its cut and starting positions, from which r²SCAN relaxed it. A reconstruction may have been missed, and no other thickness was tried.", "The values leave out spin–orbit coupling."], "structure": {"cell": {"a": 3.103, "b": 4.584, "c": 9.245}, "sites": [["Hf", "2a", 0, 0, 0], ["Ti", "4j", 0.5, 0, 0.2892], ["Mn", "2c", 0.5, 0.5, 0]], "relaxed_in": "r²SCAN", "starting_structure": "a calculated one from the Alexandria database", "slab": {"atoms": 32, "thickness_A": 16.4, "surface_cell": {"a": 3.1, "b": 10.32, "gamma": 90.0}}}, "values": {"surface_energy_J_per_m2": 2.45, "work_function_eV": 3.71, "tensile_surface_stress_averaged_over_directions_N_per_m": 2.5, "outer_atoms_move_out_from_slab_middle_A": {"Hf": -0.24}}, "ground_state": {"method": "r²SCAN", "program": "dft", "energy_above_hull_meV_per_atom": 21, "magnetic_order": "none"}, "notes_on_the_results": {"notes": ["Another cut of this face gives 2.35 J/m², as the mean of its two sides."]}, "run_times": {"this_property": ["The learned potential PET-OMat, first guess at the structure, which DFT may not use (4 atoms): 12 s on 4 vCPUs (AMD EPYC).", "The learned potential PET-OMat, screening and relaxations of candidate slabs, 3 runs (at most 112 atoms): from 28 s (1 face) to 1.9 min (13 faces) on 16 vCPUs (AMD EPYC), summing to 2.9 min.", "r²SCAN relaxation in a fixed cell, 4 runs (cell with vacuum): from 15 s (12 atoms, 96 k-points, 4 steps) to 81 s (32 atoms, 48 k-points, 6 steps) on 16 vCPUs (AMD EPYC), summing to 3.2 min.", "r²SCAN single point, 5 runs: from 16 s (12 atoms, 216 k-points, cell with vacuum) to 83 s (32 atoms, 108 k-points, cell with vacuum) on 16 vCPUs, summing to 4.1 min.", "r²SCAN single point, 3 runs (4 atoms): from 52 s (3,132 k-points) to 2.0 min (3,240 k-points) on 4 vCPUs, summing to 4.9 min.", "Together these used 3.1 vCPU-hours.", "These runs were for 4 cuts of its faces together."]}}